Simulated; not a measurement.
{"series": "Core levels of the products of the adsorption of AlHMe2 on Ru(0001)", "what_changes": "how the surface is ended", "about": "These values are gathered from the members' own records, and the series may have further members that aren't given here. A pair of members is compared in the methods that have both. The methods disagree on it if two put it in opposite orders, each by more than any stated margin, and it's otherwise too close to tell if one is within that margin. Signs are counted likewise. A percentage is null where the mean size is within the margin. Agreement between methods doesn't show that they're right.", "quantities": [{"quantity": "Al 2p3/2 binding energy from the Fermi level, in eV", "methods_and_checks": ["Plane-wave PAW DFT in VASP 6.6.1, as the difference of total energies with and without a core hole, corrected on a surface for the hole's periodic images. Each functional takes the same structure, which r²SCAN+rVV10 in our DFT code relaxed, mostly from a learned potential's proposal. Each element's binding energies are tied to one measured line, so the functionals' agreement on their size shows little, and it's their changes between members that test them. The runs have a frozen core, and on our test molecules r²SCAN's 2p shifts of Al, Si, P and S were on average 6 to 7% larger than all-electron PySCF's, by up to 0.6 eV, and some metals' were off by as large a share or more. A small shift whose initial- and final-state parts nearly cancel can be off by a larger one. A member with unlike atoms of an element gives the sort that its note names. Unless the quantity names an element, that atom can be of another element from one member to the next, as the one that binds comes first. Outside metals each face has its own zero, its vacuum level, so a change of binding energy between faces includes that of their potentials, and spectra wouldn't show it as it stands. Members can differ in their site and coverage, and their own records have the known errors."], "members": [{"member": "bare Ru(0001)", "note": "2p3/2 of Al in CH4Al, bonded to H and C, and to 3 Ru of the surface; its sort is unchecked against measurements", "r²SCAN": 72.2, "RPBE": 72.27, "PBEsol": 72.28}, {"member": "Ru(0001), with a quarter layer of O in hcp hollows (2×2)", "note": "2p3/2 of Al in CH4Al, bonded to H and C, and to O and 2 Ru of the surface; its sort is unchecked against measurements", "r²SCAN": 73.06, "RPBE": 73.09, "PBEsol": 73.05}], "agreement": {"margin": 0.1, "all methods": {"on_each_member's_sign": {"agree": 2, "disagree": 0}, "on_each_pair's_order": {"agree": 1, "disagree": 0}}, "RPBE against r²SCAN": {"on_each_member's_sign": {"agree": 2, "disagree": 0}, "on_each_pair's_order": {"agree": 1, "disagree": 0}, "mean_difference": 0.05, "mean_absolute_difference_as_percent_of_the_mean_size": 0.1, "mean_absolute_difference_in_changes_between_members_as_percent_of_their_mean_size": 4.7}, "PBEsol against r²SCAN": {"on_each_member's_sign": {"agree": 2, "disagree": 0}, "on_each_pair's_order": {"agree": 1, "disagree": 0}, "mean_difference": 0.035, "mean_absolute_difference_as_percent_of_the_mean_size": 0.1, "mean_absolute_difference_in_changes_between_members_as_percent_of_their_mean_size": 10.5}}}, {"quantity": "shift from free AlHMe2's Al bonded to H and 2 C, in eV", "methods_and_checks": ["Plane-wave PAW DFT in VASP 6.6.1, as the difference of total energies with and without a core hole, corrected on a surface for the hole's periodic images. Each functional takes the same structure, which r²SCAN+rVV10 in our DFT code relaxed, mostly from a learned potential's proposal. Each element's binding energies are tied to one measured line, so the functionals' agreement on their size shows little, and it's their changes between members that test them. The runs have a frozen core, and on our test molecules r²SCAN's 2p shifts of Al, Si, P and S were on average 6 to 7% larger than all-electron PySCF's, by up to 0.6 eV, and some metals' were off by as large a share or more. A small shift whose initial- and final-state parts nearly cancel can be off by a larger one. A member with unlike atoms of an element gives the sort that its note names. Unless the quantity names an element, that atom can be of another element from one member to the next, as the one that binds comes first. Outside metals each face has its own zero, its vacuum level, so a change of binding energy between faces includes that of their potentials, and spectra wouldn't show it as it stands. Members can differ in their site and coverage, and their own records have the known errors."], "members": [{"member": "bare Ru(0001)", "note": "2p3/2 of Al in CH4Al, bonded to H and C, and to 3 Ru of the surface; counted from free AlHMe2's Al bonded to H and 2 C; its sort is unchecked against measurements", "r²SCAN": -2.55, "RPBE": -2.61, "PBEsol": -2.32}, {"member": "Ru(0001), with a quarter layer of O in hcp hollows (2×2)", "note": "2p3/2 of Al in CH4Al, bonded to H and C, and to O and 2 Ru of the surface; counted from free AlHMe2's Al bonded to H and 2 C; its sort is unchecked against measurements", "r²SCAN": -1.53, "RPBE": -1.64, "PBEsol": -1.43}], "agreement": {"margin": 0.1, "all methods": {"on_each_member's_sign": {"agree": 2, "disagree": 0}, "on_each_pair's_order": {"agree": 1, "disagree": 0}}, "RPBE against r²SCAN": {"on_each_member's_sign": {"agree": 2, "disagree": 0}, "on_each_pair's_order": {"agree": 1, "disagree": 0}, "mean_difference": -0.085, "mean_absolute_difference_as_percent_of_the_mean_size": 4.2, "mean_absolute_difference_in_changes_between_members_as_percent_of_their_mean_size": 4.9}, "PBEsol against r²SCAN": {"on_each_member's_sign": {"agree": 2, "disagree": 0}, "on_each_pair's_order": {"agree": 1, "disagree": 0}, "mean_difference": 0.165, "mean_absolute_difference_as_percent_of_the_mean_size": 8.1, "mean_absolute_difference_in_changes_between_members_as_percent_of_their_mean_size": 12.7}}}, {"quantity": "C 1s binding energy from the Fermi level, in eV", "methods_and_checks": ["Plane-wave PAW DFT in VASP 6.6.1, as the difference of total energies with and without a core hole, corrected on a surface for the hole's periodic images. Each functional takes the same structure, which r²SCAN+rVV10 in our DFT code relaxed, mostly from a learned potential's proposal. Each element's binding energies are tied to one measured line, so the functionals' agreement on their size shows little, and it's their changes between members that test them. The runs have a frozen core, and on our test molecules r²SCAN's 2p shifts of Al, Si, P and S were on average 6 to 7% larger than all-electron PySCF's, by up to 0.6 eV, and some metals' were off by as large a share or more. A small shift whose initial- and final-state parts nearly cancel can be off by a larger one. A member with unlike atoms of an element gives the sort that its note names. Unless the quantity names an element, that atom can be of another element from one member to the next, as the one that binds comes first. Outside metals each face has its own zero, its vacuum level, so a change of binding energy between faces includes that of their potentials, and spectra wouldn't show it as it stands. Members can differ in their site and coverage, and their own records have the known errors."], "members": [{"member": "bare Ru(0001)", "note": "1s of C in CH3, bonded to 3 H, and to 3 Ru of the surface; its sort is unchecked against measurements", "r²SCAN": 284.08, "RPBE": 284.16, "PBEsol": 284.22}, {"member": "Ru(0001), with a quarter layer of O in hcp hollows (2×2)", "note": "1s of C in CH3, bonded to 3 H, and to 3 Ru of the surface; its sort is unchecked against measurements", "r²SCAN": 283.88, "RPBE": 283.97, "PBEsol": 284.04}], "agreement": {"margin": 0.1, "all methods": {"on_each_member's_sign": {"agree": 2, "disagree": 0}, "on_each_pair's_order": {"agree": 1, "disagree": 0}}, "RPBE against r²SCAN": {"on_each_member's_sign": {"agree": 2, "disagree": 0}, "on_each_pair's_order": {"agree": 1, "disagree": 0}, "mean_difference": 0.085, "mean_absolute_difference_as_percent_of_the_mean_size": 0.0, "mean_absolute_difference_in_changes_between_members_as_percent_of_their_mean_size": 5.0}, "PBEsol against r²SCAN": {"on_each_member's_sign": {"agree": 2, "disagree": 0}, "on_each_pair's_order": {"agree": 1, "disagree": 0}, "mean_difference": 0.15, "mean_absolute_difference_as_percent_of_the_mean_size": 0.1, "mean_absolute_difference_in_changes_between_members_as_percent_of_their_mean_size": 10.0}}}, {"quantity": "shift from free AlHMe2's C bonded to 3 H and Al, in eV", "methods_and_checks": ["Plane-wave PAW DFT in VASP 6.6.1, as the difference of total energies with and without a core hole, corrected on a surface for the hole's periodic images. Each functional takes the same structure, which r²SCAN+rVV10 in our DFT code relaxed, mostly from a learned potential's proposal. Each element's binding energies are tied to one measured line, so the functionals' agreement on their size shows little, and it's their changes between members that test them. The runs have a frozen core, and on our test molecules r²SCAN's 2p shifts of Al, Si, P and S were on average 6 to 7% larger than all-electron PySCF's, by up to 0.6 eV, and some metals' were off by as large a share or more. A small shift whose initial- and final-state parts nearly cancel can be off by a larger one. A member with unlike atoms of an element gives the sort that its note names. Unless the quantity names an element, that atom can be of another element from one member to the next, as the one that binds comes first. Outside metals each face has its own zero, its vacuum level, so a change of binding energy between faces includes that of their potentials, and spectra wouldn't show it as it stands. Members can differ in their site and coverage, and their own records have the known errors."], "members": [{"member": "bare Ru(0001)", "note": "1s of C in CH3, bonded to 3 H, and to 3 Ru of the surface; counted from free AlHMe2's C bonded to 3 H and Al; its sort is unchecked against measurements", "r²SCAN": -0.52, "RPBE": -0.62, "PBEsol": -0.36}, {"member": "Ru(0001), with a quarter layer of O in hcp hollows (2×2)", "note": "1s of C in CH3, bonded to 3 H, and to 3 Ru of the surface; counted from free AlHMe2's C bonded to 3 H and Al; its sort is unchecked against measurements", "r²SCAN": -0.57, "RPBE": -0.66, "PBEsol": -0.41}], "agreement": {"margin": 0.1, "all methods": {"on_each_member's_sign": {"agree": 2, "disagree": 0}, "on_each_pair's_order": {"agree": 0, "disagree": 0, "too_close_to_tell": 1}}, "RPBE against r²SCAN": {"on_each_member's_sign": {"agree": 2, "disagree": 0}, "on_each_pair's_order": {"agree": 0, "disagree": 0, "too_close_to_tell": 1}, "mean_difference": -0.095, "mean_absolute_difference_as_percent_of_the_mean_size": 17.4, "mean_absolute_difference_in_changes_between_members_as_percent_of_their_mean_size": null}, "PBEsol against r²SCAN": {"on_each_member's_sign": {"agree": 2, "disagree": 0}, "on_each_pair's_order": {"agree": 0, "disagree": 0, "too_close_to_tell": 1}, "mean_difference": 0.16, "mean_absolute_difference_as_percent_of_the_mean_size": 29.4, "mean_absolute_difference_in_changes_between_members_as_percent_of_their_mean_size": null}}}, {"quantity": "shift from the substrate's own line, of a surface atom that the species has changed, in eV", "methods_and_checks": ["Plane-wave PAW DFT in VASP 6.6.1, as the difference of total energies with and without a core hole, corrected on a surface for the hole's periodic images. Each functional takes the same structure, which r²SCAN+rVV10 in our DFT code relaxed, mostly from a learned potential's proposal. Each element's binding energies are tied to one measured line, so the functionals' agreement on their size shows little, and it's their changes between members that test them. The runs have a frozen core, and on our test molecules r²SCAN's 2p shifts of Al, Si, P and S were on average 6 to 7% larger than all-electron PySCF's, by up to 0.6 eV, and some metals' were off by as large a share or more. A small shift whose initial- and final-state parts nearly cancel can be off by a larger one. A member with unlike atoms of an element gives the sort that its note names. Unless the quantity names an element, that atom can be of another element from one member to the next, as the one that binds comes first. Outside metals each face has its own zero, its vacuum level, so a change of binding energy between faces includes that of their potentials, and spectra wouldn't show it as it stands. Members can differ in their site and coverage, and their own records have the known errors."], "members": [{"member": "bare Ru(0001)", "note": "3d5/2 of surface Ru bonded to 9 Ru, and to C of the species; its sort is unchecked against measurements", "r²SCAN": -0.22, "RPBE": -0.21, "PBEsol": -0.18}, {"member": "Ru(0001), with a quarter layer of O in hcp hollows (2×2)", "note": "3d5/2 of surface Ru bonded to O and 9 Ru, and to C of the species; its sort is unchecked against measurements", "r²SCAN": 0.14, "RPBE": 0.13, "PBEsol": 0.14}], "agreement": {"margin": 0.1, "all methods": {"on_each_member's_sign": {"agree": 2, "disagree": 0}, "on_each_pair's_order": {"agree": 1, "disagree": 0}}, "RPBE against r²SCAN": {"on_each_member's_sign": {"agree": 2, "disagree": 0}, "on_each_pair's_order": {"agree": 1, "disagree": 0}, "mean_difference": 0.0, "mean_absolute_difference_as_percent_of_the_mean_size": 5.6, "mean_absolute_difference_in_changes_between_members_as_percent_of_their_mean_size": 5.6}, "PBEsol against r²SCAN": {"on_each_member's_sign": {"agree": 2, "disagree": 0}, "on_each_pair's_order": {"agree": 1, "disagree": 0}, "mean_difference": 0.02, "mean_absolute_difference_as_percent_of_the_mean_size": 11.1, "mean_absolute_difference_in_changes_between_members_as_percent_of_their_mean_size": 11.1}}}]}